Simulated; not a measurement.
{"material": "amorphous SiO₂/largely crystalline HfO₂ with an oxide layer of 50% Rb and 50% Ta", "family": "dipole layers between amorphous silica and largely crystalline hafnia", "design": {"dopant": "Rb", "codopant": "Ta", "share": 50}, "added_cations_1e14_per_cm2": {"Rb": 3.63, "Ta": 3.63}, "method": "Learned potentials made this structure. NEP89 quenched the two films, and PET-MAD relaxed them, and then, with every mass set to 25 u, melted the middle of the stack at 5000 K, held it at 3200 K for 4.5 ps, cooled it to 1400 K in 9 ps and then to 100 K, and relaxed it. r²SCAN at 500 eV (PAW, Γ point, dipole correction) then relaxed it for up to 12 steps, towards 0.12 eV/Å. Atoms tagged 0 stayed where the potentials put them, and those tagged 2 moved as one body. The undoped stacks' and crystalline oxides' values were calculated beforehand in the DFT code, with the same PAW files. A threshold shift is the vacuum step of a blank, which is the same stack with a layer of HfO₂, less this stack's.", "check_against_measurements": "This method missed its check: for six elements, differences between mean shifts were 0.32 V off, where 0.25 was allowed and predicting no change gives 0.44. That supports a large change's direction, and not its size. The other quantities are unchecked. No measured shift was compared for Rb.", "limits": "There is no silicon channel, gate metal or fixed charge, and the layer was put at the interface by hand. The potentials have no explicit long-range electrostatics. PET-MAD's energies favour large dipoles more than r²SCAN's do, so it probably exaggerates differences between layers. The slab's free faces can set its gap. The melt's height is fixed by an assumed volume for each oxide, which the added thickness mostly repeats.", "note": "This is one small glass. Its step scatters from glass to glass by 0.6 to 1.2 V, depending on the layer, so only the mean of many is a prediction. A state's shares are as the DFT code divides it among the atoms, and another division would give other shares.", "zero_of_the_shifts": "The blank only adds HfO₂ to HfO₂, which should shift nothing, yet its vacuum step lies 0.26 ± 0.05 V from that of the stack with no layer, for an unknown cause. So the zero of these shifts is unsure by about that much, and those from the blank were mostly more negative than the measured ones.", "threshold_shift_of_all_cells_V": {"mean": -1.18, "standard_error": 0.084, "cells": 128, "mean_from_the_stack_with_no_layer": -0.916}, "r2SCAN": {"vacuum_step_hafnia_less_silica_eV": 1.03, "slab_gap_eV": 3.235, "highest_filled_state_shares": {"Si": 0.0, "O": 0.95, "Hf": 0.05, "Rb": 0.0, "Ta": 0.0}, "lowest_empty_state_shares": {"Si": 0.27, "O": 0.71, "Hf": 0.0, "Rb": 0.02, "Ta": 0.0}, "threshold_shift_V": -1.992, "largest_force_left_eV_per_angstrom": 0.09, "dopants": {"Rb": {"effective_coordination_number": 5.42, "oxygen_bond_angstrom": 2.885, "share_of_its_oxygens_on_Si": 0.47, "share_of_its_oxygens_on_Hf": 0.42}, "Ta": {"effective_coordination_number": 4.45, "oxygen_bond_angstrom": 1.9, "share_of_its_oxygens_on_Si": 0.17, "share_of_its_oxygens_on_Hf": 0.67}}, "Si_O_Si_bridges": 46, "oxygens_on_one_Si": 4, "O_O_bonds": 0}, "structure_from_the_learned_potentials": {"cell_angstrom": [10.5, 10.5, 29.0], "elements": "Si O Si O O Si Si O Si O O O O Si O Si O O O O Si O Si O O Si Si Si O O O O Si O O Si O O O Si O O O Si O Si O O O O O O O Si Si O O O O O O O Si Si Si O Si O O Si O O Hf Hf Hf Hf Hf O O O Hf Hf O Hf Hf O O O O O O Hf O O O O O O Hf Hf O Hf O O O O O O Hf O O O Hf O Hf O Hf Hf O O O O O Hf O Hf O O O O O Hf Hf O Hf Hf O O O O O O O O Rb Ta Rb O Ta Rb O Ta Rb O O Ta O O O O O O O O", "tags": "11110010100100000000010111100001010100101010001010110011000111111111001122212222211122112112121211111212111212122212112122121212122112212111212211111111111111111111", "positions_angstrom": [[7.062, 4.756, 8.863], [4.346, 3.139, 11.619], [1.145, 0.697, 12.171], [1.17, 9.568, 12.005], [0.617, 8.298, 5.506], [5.634, 7.336, 8.187], [5.374, 4.345, 11.289], [6.863, 6.361, 8.636], [10.331, 8.787, 11.443], [8.092, 10.269, 7.583], [0.619, 5.64, 5.642], [4.866, 7.776, 9.536], [3.835, 1.949, 5.016], [0.667, 4.243, 6.472], [4.625, 6.351, 7.361], [8.202, 0.136, 5.988], [4.425, 3.103, 7.257], [7.179, 9.641, 5.176], [0.771, 4.534, 8.07], [8.822, 2.155, 8.217], [4.677, 1.736, 8.096], [5.702, 4.288, 9.677], [8.435, 2.931, 6.85], [2.475, 8.633, 9.31], [6.74, 4.106, 12.139], [4.304, 6.999, 12.712], [3.186, 2.449, 10.726], [1.352, 7.004, 6.102], [7.817, 1.752, 5.865], [5.42, 7.312, 5.015], [9.778, 3.491, 6.15], [10.437, 8.58, 9.81], [3.579, 0.453, 5.659], [8.466, 2.268, 11.908], [2.006, 3.444, 6.039], [3.328, 7.429, 10.006], [9.753, 10.49, 5.508], [1.272, 7.04, 7.736], [4.763, 5.695, 11.826], [5.799, 8.831, 5.581], [3.25, 7.673, 11.597], [2.869, 7.014, 5.554], [0.666, 1.008, 13.692], [7.788, 0.97, 8.631], [6.238, 1.427, 8.42], [0.658, 9.84, 6.004], [8.215, 4.301, 9.96], [2.009, 0.063, 5.449], [0.49, 5.474, 10.558], [0.725, 9.852, 7.613], [7.993, 0.514, 10.131], [9.132, 9.852, 11.942], [3.978, 0.544, 7.237], [3.627, 3.347, 5.862], [0.084, 5.772, 12.112], [2.568, 1.355, 11.781], [5.976, 8.555, 7.174], [4.214, 4.76, 5.263], [7.401, 4.099, 7.373], [10.416, 5.948, 15.434], [10.066, 7.358, 12.135], [3.927, 1.658, 9.533], [8.232, 3.868, 11.552], [1.55, 4.881, 9.494], [9.046, 0.878, 11.299], [1.181, 5.532, 13.221], [1.041, 8.527, 8.584], [9.259, 4.816, 12.347], [4.566, 9.791, 5.098], [4.319, 6.324, 5.758], [0.101, 1.247, 11.037], [2.808, 5.945, 9.543], [6.901, 4.436, 22.454], [9.488, 2.683, 23.552], [4.238, 9.685, 23.545], [2.657, 4.308, 18.45], [9.49, 9.683, 23.55], [8.341, 0.936, 23.978], [5.492, 6.184, 21.969], [2.77, 6.185, 22.165], [1.654, 4.436, 22.456], [5.017, 6.253, 19.842], [2.607, 4.71, 16.165], [0.036, 2.815, 19.873], [9.487, 6.182, 23.552], [5.532, 4.439, 23.929], [9.453, 1.066, 19.935], [4.12, 4.39, 19.949], [0.282, 7.938, 23.918], [1.365, 7.807, 20.234], [3.412, 6.212, 18.432], [1.654, 7.936, 22.448], [9.384, 7.832, 20.101], [8.34, 4.436, 23.98], [4.127, 10.024, 17.925], [0.281, 4.431, 23.926], [9.298, 4.509, 20.2], [1.425, 0.894, 20.298], [2.994, 8.156, 17.948], [2.616, 0.968, 18.573], [6.607, 10.138, 18.234], [6.903, 7.931, 22.45], [8.053, 4.609, 16.512], [2.767, 2.688, 22.168], [1.913, 7.524, 16.215], [4.086, 0.96, 20.075], [9.062, 6.173, 18.218], [0.243, 2.678, 21.97], [5.278, 2.659, 19.809], [8.022, 6.182, 22.158], [4.18, 8.155, 19.721], [5.489, 2.694, 21.969], [6.905, 0.936, 22.45], [2.767, 9.687, 22.157], [0.116, 9.554, 19.828], [5.53, 0.937, 23.917], [8.212, 1.052, 18.419], [5.333, 9.862, 19.86], [8.341, 7.929, 23.978], [1.458, 4.45, 20.319], [8.017, 2.688, 22.164], [3.091, 7.94, 23.975], [6.73, 2.68, 18.334], [4.238, 2.687, 23.555], [6.475, 6.152, 18.508], [1.652, 0.936, 22.451], [9.272, 3.047, 18.188], [3.091, 0.934, 23.976], [9.091, 9.612, 18.433], [0.24, 9.687, 21.965], [5.532, 7.936, 23.921], [7.931, 7.896, 18.611], [7.753, 4.484, 18.759], [3.09, 4.439, 23.985], [4.24, 6.186, 23.554], [0.046, 6.157, 19.857], [5.49, 9.682, 21.962], [6.671, 8.112, 20.233], [1.39, 2.622, 18.393], [6.698, 0.983, 20.328], [0.247, 6.181, 21.971], [3.908, 2.64, 18.138], [0.281, 0.931, 23.924], [8.014, 9.683, 22.168], [5.428, 2.958, 15.757], [1.928, 6.036, 15.107], [7.678, 6.774, 14.38], [2.124, 3.473, 10.098], [0.301, 1.447, 15.596], [5.52, 10.143, 11.6], [4.423, 8.038, 16.476], [5.732, 9.362, 16.619], [3.087, 9.534, 14.444], [0.141, 3.274, 15.668], [1.836, 0.926, 16.398], [9.882, 4.745, 16.729], [6.574, 4.348, 20.377], [1.572, 9.627, 18.384], [5.648, 0.011, 15.236], [3.428, 6.559, 14.005], [5.462, 7.978, 13.084], [0.769, 5.25, 18.066], [7.264, 8.25, 16.646], [9.288, 0.921, 16.488]]}, "structure_after_r2SCAN": {"cell_angstrom": [10.5, 10.5, 29.0], "elements": "Si O Si O O Si Si O Si O O O O Si O Si O O O O Si O Si O O Si Si Si O O O O Si O O Si O O O Si O O O Si O Si O O O O O O O Si Si O O O O O O O Si Si Si O Si O O Si O O Hf Hf Hf Hf Hf O O O Hf Hf O Hf Hf O O O O O O Hf O O O O O O Hf Hf O Hf O O O O O O Hf O O O Hf O Hf O Hf Hf O O O O O Hf O Hf O O O O O Hf Hf O Hf Hf O O O O O O O O Rb Ta Rb O Ta Rb O Ta Rb O O Ta O O O O O O O O", "tags": "11110010100100000000010111100001010100101010001010110011000111111111001122212222211122112112121211111212111212122212112122121212122112212111212211111111111111111111", "positions_angstrom": [[7.087, 4.761, 8.86], [4.337, 3.22, 11.605], [1.158, 0.688, 11.961], [1.216, 9.558, 11.854], [0.617, 8.298, 5.506], [5.634, 7.336, 8.187], [5.432, 4.359, 11.247], [6.863, 6.361, 8.636], [10.346, 8.777, 11.393], [8.092, 10.269, 7.583], [0.619, 5.64, 5.642], [4.855, 7.805, 9.498], [3.835, 1.949, 5.016], [0.667, 4.243, 6.472], [4.625, 6.351, 7.361], [8.202, 0.136, 5.988], [4.425, 3.103, 7.257], [7.179, 9.641, 5.176], [0.771, 4.534, 8.07], [8.822, 2.155, 8.217], [4.677, 1.736, 8.096], [5.738, 4.24, 9.635], [8.435, 2.931, 6.85], [2.462, 8.656, 9.286], [6.789, 4.03, 12.085], [4.425, 7.068, 12.592], [3.197, 2.514, 10.701], [1.352, 7.004, 6.102], [7.817, 1.752, 5.865], [5.42, 7.312, 5.015], [9.778, 3.491, 6.15], [10.401, 8.538, 9.761], [3.579, 0.453, 5.659], [8.61, 2.281, 11.848], [2.006, 3.444, 6.039], [3.331, 7.465, 9.98], [9.753, 10.49, 5.508], [1.272, 7.04, 7.736], [4.94, 5.785, 11.686], [5.799, 8.831, 5.581], [3.265, 7.68, 11.56], [2.869, 7.014, 5.554], [0.565, 1.059, 13.408], [7.788, 0.97, 8.631], [6.238, 1.427, 8.42], [0.658, 9.84, 6.004], [8.256, 4.331, 9.935], [2.009, 0.063, 5.449], [0.434, 5.546, 10.448], [0.725, 9.852, 7.613], [7.968, 0.528, 10.13], [9.18, 9.863, 11.886], [3.978, 0.544, 7.237], [3.627, 3.347, 5.862], [0.133, 5.791, 12.035], [2.585, 1.374, 11.687], [5.976, 8.555, 7.174], [4.214, 4.76, 5.263], [7.401, 4.099, 7.373], [10.49, 6.044, 15.015], [10.108, 7.368, 12.122], [3.93, 1.719, 9.514], [8.304, 3.869, 11.52], [1.552, 4.928, 9.475], [9.11, 0.873, 11.218], [1.383, 5.522, 12.955], [1.03, 8.522, 8.576], [9.317, 4.83, 12.314], [4.566, 9.791, 5.098], [4.319, 6.324, 5.758], [0.138, 1.164, 10.765], [2.816, 5.977, 9.51], [6.993, 4.593, 22.006], [9.58, 2.84, 23.104], [4.33, 9.842, 23.097], [2.725, 4.429, 18.068], [9.582, 9.839, 23.102], [8.433, 1.093, 23.53], [5.584, 6.341, 21.521], [2.862, 6.342, 21.716], [1.746, 4.593, 22.008], [5.088, 6.357, 19.431], [2.736, 4.721, 15.866], [0.097, 2.969, 19.442], [9.579, 6.338, 23.103], [5.624, 4.596, 23.48], [9.527, 1.218, 19.478], [4.18, 4.504, 19.567], [0.374, 8.095, 23.47], [1.478, 7.936, 19.686], [3.486, 6.324, 18.063], [1.746, 8.093, 22.0], [9.465, 7.967, 19.652], [8.432, 4.593, 23.532], [4.118, 10.128, 17.561], [0.373, 4.588, 23.478], [9.356, 4.66, 19.76], [1.489, 1.052, 19.861], [2.98, 8.275, 17.704], [2.668, 1.112, 18.166], [6.565, 10.402, 17.751], [6.995, 8.088, 22.002], [8.085, 4.758, 16.067], [2.859, 2.845, 21.72], [1.947, 7.568, 15.942], [4.157, 1.102, 19.674], [9.124, 6.304, 17.764], [0.335, 2.835, 21.522], [5.341, 2.797, 19.394], [8.114, 6.339, 21.71], [4.26, 8.281, 19.365], [5.581, 2.851, 21.521], [6.997, 1.093, 22.002], [2.859, 9.843, 21.709], [0.124, 9.726, 19.386], [5.622, 1.094, 23.469], [8.221, 1.2, 18.016], [5.391, 10.01, 19.443], [8.433, 8.086, 23.53], [1.517, 4.595, 19.872], [8.109, 2.844, 21.715], [3.183, 8.096, 23.527], [6.79, 2.852, 17.903], [4.33, 2.844, 23.106], [6.536, 6.298, 18.07], [1.744, 1.092, 22.002], [9.348, 3.232, 17.731], [3.183, 1.091, 23.528], [9.061, 9.762, 18.032], [0.332, 9.844, 21.516], [5.624, 8.093, 23.473], [7.991, 8.004, 18.181], [7.804, 4.639, 18.331], [3.182, 4.596, 23.537], [4.332, 6.343, 23.106], [0.12, 6.298, 19.412], [5.582, 9.838, 21.514], [6.763, 8.292, 19.774], [1.432, 2.757, 17.946], [6.792, 1.128, 19.875], [0.339, 6.338, 21.523], [3.972, 2.764, 17.746], [0.373, 1.088, 23.476], [8.106, 9.84, 21.72], [5.412, 3.158, 15.408], [2.024, 6.069, 14.872], [7.736, 6.858, 14.143], [2.117, 3.528, 10.095], [0.356, 1.599, 15.285], [5.774, 10.551, 12.143], [4.428, 8.152, 16.176], [5.697, 9.506, 16.221], [2.936, 9.551, 14.246], [0.212, 3.424, 15.226], [1.94, 1.08, 15.998], [9.912, 4.854, 16.329], [6.626, 4.526, 19.93], [1.55, 9.803, 17.937], [5.531, 0.148, 14.817], [3.61, 6.546, 13.877], [5.565, 8.081, 12.902], [0.832, 5.39, 17.619], [7.263, 8.44, 16.251], [9.326, 1.061, 16.127]]}, "run_times": ["melt and quench of 2 cells with the learned potential PET-MAD, 64 runs (164 atoms): 2,657 to 6,683 s each on 4 vCPUs (AMD EPYC, Intel Xeon).", "r²SCAN relaxation, 128 runs (164 atoms): 102 to 1,099 s each on 16 vCPUs (AMD EPYC, Intel Xeon).", "HSE06 single point, 4 runs (164 atoms): 450 to 1,037 s each on 16 vCPUs (AMD EPYC, Intel Xeon)."]}